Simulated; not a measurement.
{"reaction": "[TaO(OH)₃(H₂O)₂] + C₆H₆O ⇌ [Ta(C₆H₅O)(OH)₄(H₂O)] + H₂O", "what": "Exchange of hydroxide, oxide or water for C₆H₆O, to give Ta(V) with 1 × phenolate, at a net charge of 0", "ligand": {"name": "phenolate", "as_a_neutral_molecule": "C₆H₆O", "SMILES_without_its_movable_protons,_and_with_its_donors_numbered": "[O-:1]c1ccccc1"}, "about": "An equilibrium in water at 25 °C and infinite dilution, of the sort that decides what wet etches, cleans and polishes dissolve and keep in solution. A complex here has one central atom, and is given in its lowest form found, with whatever number of bound waters that has. Ions and ligands are crossed to fill series, so many of these species would really precipitate, polymerise or react further, or form too slowly to be seen, and none of that is considered.", "series": ["Exchange of hydroxide, oxide or water for C₆H₆O, to give M(V) with 1 × phenolate, at a net charge of 0", "Exchange of hydroxide, oxide or water for L, with a charge of 0, to give Ta(V) with 1 × L, at a net charge of 0", "Exchange of hydroxide, oxide or water for C₆H₆O, to give Ta(V) with n × phenolate, at a net charge of 0", "Exchange of hydroxide, oxide or water for C₆H₆O, to give Ta(V) with 1 × phenolate, at a net charge of q"], "method": {"solvent": "There are two models of the water, both inside a continuum. The fuller one gives each solute 12 explicit outer waters, beyond any that are bound to its centre. The other has no outer waters. The continuum has no hydrogen bonds, and hydrates small or highly charged ions too weakly, so without outer waters a reaction that neutralises charge is often too favourable by many powers of ten.", "structures": "The learned potential OrbMol-v2, with a cheap continuum and corrections from DFT, searched the number of bound waters, the donors, the protons' places, the shape and the conformation. The lowest forms were then relaxed in B3LYP-D4 by PySCF, in C-PCM water with SMD's radii, with def2-SVP on H to F, def2-TZVP on heavier atoms (less the main groups' f functions), and diffuse functions on N, chalcogens and halogens. They were ranked by their free energy in ωB97M-V, the main method, less 8 kJ/mol for each bound water, which is our estimate of its gain from outer waters. The lowest was given outer waters, as were any close second and any likely form with one or two more bound waters, which may last only among outer ones. The lowest of those was then taken, by that method and the potential's vibrations, or by DFT's own where those were in doubt. It's used in every method. The model with no outer waters uses the form from which that cluster was begun, which needn't be its own lowest. Except under its clusters, a species is described below as it is with no outer waters.", "outer_waters": "The learned potential searched about 250 arrangements of the outer waters on that form, and B3LYP-D4 relaxed the whole of the likeliest cluster in which the solute keeps its protons and ligands. Its vibrations are from one-sided differences of DFT's forces, less the potential's estimate of their anharmonic error. A solute X has the chemical potential of X(H₂O)₁₂, less that of (H₂O)₁₂ at a twelfth of the liquid's concentration. One minimum so stands for the liquid's many arrangements. Bound waters may come off as it relaxes, which leaves more than 12 outer ones, and those further ones are subtracted at water's own chemical potential. The solute's conformation isn't searched again among the waters, so it may keep an inner hydrogen bond that they would really open. A free ligand, or an ion with only water's ligands, usually has the mean of two or three independent searches. Any CCSD(T) value with outer waters is ωB97M-V's, plus what CCSD(T) changes in the reaction without them, in which each proton is for this counted as H₃O⁺ less H₂O. There is none if a species has another form among the waters.", "free_energies": "All methods share the terms for nuclear motion: a rigid rotor with B3LYP-D4's unscaled harmonic vibrations, from differences of its forces, with Grimme's free-rotor entropy for modes under about 100 cm⁻¹. Small imaginary wavenumbers, which waters' nearly free turns often give, count as real. The terms include the spin's multiplicity and the symmetry number, which for a complex and its clusters is that of its donors on the nearest ideal polyhedron, halved if it's chiral and its ligand isn't. A linear complex has the whole molecule's, if that is larger. Other forms, conformers and orbital degeneracy aren't counted. Solutes are at 1 mol/L, and water is the pure liquid.", "stand_ins": "So it searched again, with a closed-shell element standing in for the centre, for the outer waters of [TaO(OH)₃(H₂O)₂], and for the outer waters of [Ta(C₆H₅O)(OH)₄(H₂O)]. DFT relaxed both results with the real element, and the second was taken if it was clearly lower or a new form.", "energies": "Final energies are single points by PySCF, in the def2-TZVPD basis with density fitting, in SMD's continuum of water at 25 °C, with SMD18's radii for Br and I and at least 2 Å for each metal. Elements past Kr have def2's scalar-relativistic core potentials, and there is no other relativity, no spin–orbit coupling and no counterpoise correction. The second continuum is C-PCM, with 1.2 times the van der Waals radii (1.32 Å for H, and at least 2.4 Å for metals) and no surface tensions. The values in a vacuum are on the same structures. There most ions with two or more negative charges don't bind their last electrons, which only the basis holds in. CCSD(T) is a composite estimate of its basis limit in a vacuum, with ωB97M-V's solvation energy added: Hartree–Fock in quadruple zeta, MP2's correlation extrapolated from triple and quadruple zeta (both by PySCF), and Psi4's DLPNO-CCSD(T) less its local MP2 in triple zeta, with its normal cut-offs, but for a tight one on pairs and looser ones on triples. The bases are jun-cc-pV(n+d)Z for H, B to F and Al to Cl, cc-pwCVnZ for the d block, and aug-cc-pwCVnZ less its highest diffuse shell for the heavier p block, with core potentials from Cu on. The d block's outer cores and the heavier p block's d shells are correlated, and other cores are frozen. On 14 small reactions of ours, the local approximation was 0.014 eV (0.6% of their mean size) from canonical CCSD(T) on average, and at most 0.04 eV (3%), and bound every complex a little too weakly. The local approximation can err more for a metal's oxo ions than for other species. On seven such reactions it was within 0.04 eV of canonical CCSD(T) for four, and off by 1.0, 2.2 and 2.3 powers of ten for the rest, the last being for HMnO₄'s pKa with no outer waters, which it puts at −2.0 against the canonical −4.3 (about 50% off).", "water": "With outer waters, a water molecule's chemical potential is the step from (H₂O)₁₂ to (H₂O)₁₃, by the means of about 16 searches of each. Without them, it's that of one molecule in the continuum, at 55.34 mol/L.", "properties": "Charges, spins and Wiberg's bond orders are of ωB97M-V's orbitals in SMD, in intrinsic atomic orbitals that are built on the free atoms' Hartree–Fock orbitals. The frontier levels are that calculation's too, where the lowest empty one is often a diffuse state, and the dipole is about the centre of mass.", "tests": "Of 464 species that were searched again with twice the starts, 13 came out over 14 kJ/mol lower with outer waters, which is 2.5 powers of ten in a constant, and 13 as much higher. The largest fall was 25 kJ/mol. Of 925 searches of outer waters on ions that had several, 1 ended over 25 kJ/mol above their middle one, or the lower of two. Such a stray is left out, but wouldn't be noticed in a complex with a ligand, which nearly always has only one. In 189 reactions with no outer waters, ωB97M-V/def2-QZVPPD was 2.9 kJ/mol from the main method on average (4.2% of their free energies' mean size). In 189 reactions with no outer waters, ωB97M-V by Psi4 was 0.9 kJ/mol from the main method on average (1.3% of their free energies' mean size).", "runs": "The runs below include those on rival forms, whose warnings needn't apply to the forms that are used."}, "results": [{"model": "with 12 outer waters", "equation": "[TaO(OH)₃(H₂O)₂] + C₆H₆O ⇌ [Ta(C₆H₅O)(OH)₄(H₂O)] + H₂O", "known_error": "We found too few measured constants of this sort to check it. As a rough guide, this is the check of our binding constants. Against 553 binding constants that were measured, or follow from measured constants, ωB97M-V's values with 12 outer waters were 2.5 powers of ten off on average (50% of their mean size), with a mean error of +1.8.", "scatter": "Independent searches of one solute's outer waters scatter by about 6 kJ/mol, which here is a standard deviation of about 1.4 in the value.", "log₁₀ K of exchange": {"ωB97M-V": 2.5, "PBE0-D3(BJ)": 2.3, "r²SCAN-D4": 2.7}}, {"model": "with no outer waters", "equation": "[TaO(OH)₃(H₂O)₂] + C₆H₆O ⇌ [Ta(C₆H₅O)(OH)₄(H₂O)] + H₂O", "known_error": "We found too few measured constants of this sort to check it. As a rough guide, this is the check of our binding constants. Against 553 binding constants that were measured, or follow from measured constants, ωB97M-V's values with no outer waters were 9.3 powers of ten off on average (185% of their mean size), with a mean error of +9.3.", "log₁₀ K of exchange": {"ωB97M-V": 2.3, "PBE0-D3(BJ)": 2.6, "r²SCAN-D4": 2.6, "LC-ωPBE-D3(BJ)": 3.0}, "in_another_continuum": {"ωB97M-V in C-PCM": 4.3}}], "free_energy's_parts_kJ_per_mol": {"ωB97M-V energy in a vacuum": -143.5, "ωB97M-V SMD solvation": 118.2, "B3LYP-D4 nuclear motion, with spin and symmetry": 12.2, "total with no outer waters": -13.1, "ωB97M-V change to the model with outer waters": -1.0, "total with 12 outer waters": -14.1}, "species": [{"species": "[TaO(OH)₃(H₂O)₂]", "spin": "singlet", "coordination_number": 6, "shape": "distorted octahedral", "opposite_each_other": ["H₂O and O", "H₂O and OH", "OH and OH"], "bonds_to_the_centre": [{"donor": "O", "B3LYP-D4_lengths_Å": [1.771], "ωB97M-V_bond_orders": [1.7]}, {"donor": "OH", "B3LYP-D4_lengths_Å": [1.96, 1.98, 1.981], "ωB97M-V_bond_orders": [0.83, 0.78, 0.77]}, {"donor": "H₂O", "B3LYP-D4_lengths_Å": [2.268, 2.445], "ωB97M-V_bond_orders": [0.3, 0.19]}], "ωB97M-V_charges_e": {"Ta": 1.89, "OH, on average": -0.46, "H₂O, on average": 0.16, "O": -0.81}, "most_positive_proton": {"on": "O", "ωB97M-V_charge_e": 0.441, "B3LYP-D4_bond_length_Å": 0.971}, "ωB97M-V_levels_eV": {"highest filled": -10.552, "lowest empty": 0.612}, "ωB97M-V_dipole_D": 18.75, "ωB97M-V_SMD_solvation_energy_kJ_per_mol": -246.6, "CCSD_T1_diagnostic": 0.0189, "B3LYP-D4_zero_point_energy_kJ_per_mol": 237.2, "symmetry_number": 1, "searched": {"relaxations by the learned potential": 264, "constitutions ranked by DFT": 14, "forms that DFT began to relax": 7}, "other_forms": [{"form": "[Ta(OH)₅(H₂O)]", "spin": "singlet", "shape": "octahedral", "donors": {"OH": 5, "H₂O": 1}, "free_energy_above_it_with_no_outer_waters_kJ_per_mol": {"ωB97M-V": -6.3, "PBE0-D3(BJ)": -4.6, "r²SCAN-D4": -7.1, "LC-ωPBE-D3(BJ)": -8.1}}, {"form": "[Ta(OH)₅]", "spin": "singlet", "shape": "trigonal bipyramidal", "donors": {"OH": 5}, "free_energy_above_it_with_no_outer_waters_kJ_per_mol": {"ωB97M-V": 4.1, "PBE0-D3(BJ)": -0.4, "r²SCAN-D4": 3.8, "LC-ωPBE-D3(BJ)": -0.5}}], "forms_compared_with_outer_waters": {"about": "Each is from its own search, and as DFT left it. Their free energies are by ωB97M-V and the learned potential's vibrations, and are unsure by about 10 kJ/mol. ", "forms": [{"form": "[TaO(OH)₃(H₂O)₂]", "spin": "singlet", "shape": "octahedral", "donors": {"OH": 3, "H₂O": 2, "O": 1}, "free_energy_kJ_per_mol": 0}, {"form": "[Ta(OH)₅(H₂O)]", "spin": "singlet", "shape": "octahedral", "donors": {"OH": 5, "H₂O": 1}, "free_energy_kJ_per_mol": 1}]}, "its_clusters_with_outer_waters": [{"hydrogen_bonds_given_to_the_outer_waters": 6, "hydrogen_bonds_taken_from_them": 4, "ωB97M-V_charge_on_them_e": 0.1, "B3LYP-D4_bonds_to_the_centre_Å": {"O": [1.796], "OH": [1.96, 1.962, 2.007], "H₂O": [2.196, 2.381]}, "ωB97M-V_chemical_potential_less_that_with_no_outer_waters_kJ_per_mol": -24.8}, {"hydrogen_bonds_given_to_the_outer_waters": 7, "hydrogen_bonds_taken_from_them": 6, "ωB97M-V_charge_on_them_e": 0.1, "B3LYP-D4_bonds_to_the_centre_Å": {"O": [1.787], "OH": [1.928, 1.988, 2.009], "H₂O": [2.242, 2.423]}, "ωB97M-V_chemical_potential_less_that_with_no_outer_waters_kJ_per_mol": -14.5}]}, {"species": "C₆H₆O", "spin": "singlet", "most_positive_proton": {"on": "O", "ωB97M-V_charge_e": 0.419, "B3LYP-D4_bond_length_Å": 0.97}, "ωB97M-V_most_negative_donor's_charge_e": -0.57, "ωB97M-V_levels_eV": {"highest filled": -8.625, "lowest empty": 1.173}, "ωB97M-V_dipole_D": 1.96, "ωB97M-V_SMD_solvation_energy_kJ_per_mol": -23.2, "CCSD_T1_diagnostic": 0.0111, "B3LYP-D4_zero_point_energy_kJ_per_mol": 273.9, "symmetry_number": 1, "searched": {"relaxations by the learned potential": 132, "constitutions ranked by DFT": 1, "forms that DFT began to relax": 1}, "its_clusters_with_outer_waters": [{"hydrogen_bonds_given_to_the_outer_waters": 1, "hydrogen_bonds_taken_from_them": 2, "ωB97M-V_charge_on_them_e": 0.02, "ωB97M-V_chemical_potential_less_that_with_no_outer_waters_kJ_per_mol": 15.0}, {"hydrogen_bonds_given_to_the_outer_waters": 1, "hydrogen_bonds_taken_from_them": 2, "ωB97M-V_charge_on_them_e": 0.0, "ωB97M-V_chemical_potential_less_that_with_no_outer_waters_kJ_per_mol": 13.9}, {"hydrogen_bonds_given_to_the_outer_waters": 1, "hydrogen_bonds_taken_from_them": 2, "ωB97M-V_charge_on_them_e": 0.0, "ωB97M-V_chemical_potential_less_that_with_no_outer_waters_kJ_per_mol": 15.1}]}, {"species": "[Ta(C₆H₅O)(OH)₄(H₂O)]", "spin": "singlet", "coordination_number": 6, "shape": "octahedral", "opposite_each_other": ["H₂O and OH", "OH and OH", "OH and phenolic O of C₆H₅O"], "bonds_to_the_centre": [{"donor": "phenolic O of C₆H₅O", "B3LYP-D4_lengths_Å": [1.99], "ωB97M-V_bond_orders": [0.71]}, {"donor": "OH", "B3LYP-D4_lengths_Å": [1.927, 1.946, 1.962, 1.967], "ωB97M-V_bond_orders": [0.93, 0.87, 0.84, 0.83]}, {"donor": "H₂O", "B3LYP-D4_lengths_Å": [2.32], "ωB97M-V_bond_orders": [0.27]}], "ωB97M-V_charges_e": {"Ta": 1.98, "C₆H₅O": -0.5, "OH, on average": -0.41, "H₂O": 0.17}, "most_positive_proton": {"on": "O", "ωB97M-V_charge_e": 0.437, "B3LYP-D4_bond_length_Å": 0.972}, "ωB97M-V_levels_eV": {"highest filled": -8.569, "lowest empty": 0.735}, "ωB97M-V_dipole_D": 8.01, "ωB97M-V_SMD_solvation_energy_kJ_per_mol": -120.9, "CCSD_T1_diagnostic": 0.0163, "B3LYP-D4_zero_point_energy_kJ_per_mol": 444.1, "symmetry_number": 1, "searched": {"relaxations by the learned potential": 176, "constitutions ranked by DFT": 12, "forms that DFT began to relax": 9}, "other_forms": [{"form": "[Ta(C₆H₅O)(OH)₄]", "spin": "singlet", "shape": "trigonal bipyramidal", "donors": {"phenolic O of C₆H₅O": 1, "OH": 4}, "free_energy_above_it_with_no_outer_waters_kJ_per_mol": {"ωB97M-V": 19.0, "PBE0-D3(BJ)": 12.1, "r²SCAN-D4": 18.9, "LC-ωPBE-D3(BJ)": 16.2}}], "B3LYP-D4_harmonic_wavenumbers_cm⁻¹": "16 47 54 69 97 125 139 165 172 186 204 213 226 226 252 263 282 293 363 375 430 451 470 476 488 523 529 547 594 608 628 630 632 658 681 714 788 846 885 927 998 1007 1021 1039 1084 1150 1161 1293 1307 1356 1474 1512 1584 1626 1643 3175 3181 3192 3196 3201 3737 3781 3800 3811 3826 3829", "B3LYP-D4_atoms_Å": "Ta 0.000 0.000 0.000; O 0.356 0.652 -1.846; C 0.019 0.381 -3.119; C 0.860 -0.411 -3.923; C 0.500 -0.692 -5.243; C -0.693 -0.192 -5.779; C -1.527 0.598 -4.980; C -1.179 0.886 -3.657; H 1.791 -0.794 -3.500; H 1.160 -1.308 -5.860; H -0.969 -0.414 -6.813; H -2.459 0.998 -5.389; H -1.821 1.510 -3.030; O 1.886 0.377 0.384; O -0.244 -1.101 1.586; O -1.650 -0.741 -0.772; O -0.699 1.624 0.768; O 0.860 -1.984 -0.842; H -0.231 -2.067 1.632; H -1.640 1.853 0.732; H 0.490 -2.255 -1.699; H 1.825 -1.985 -0.959; H 2.567 0.580 -0.273; H -1.898 -0.672 -1.707", "its_clusters_with_outer_waters": [{"hydrogen_bonds_given_to_the_outer_waters": 6, "hydrogen_bonds_taken_from_them": 4, "ωB97M-V_charge_on_them_e": 0.17, "B3LYP-D4_bonds_to_the_centre_Å": {"phenolic O of C₆H₅O": [1.965], "OH": [1.912, 1.914, 2.004, 2.039], "H₂O": [2.247]}, "ωB97M-V_chemical_potential_less_that_with_no_outer_waters_kJ_per_mol": -15.0}], "the_first_cluster's_B3LYP-D4_atoms_Å": "Ta 0.000 0.000 0.000; O -0.315 0.637 -1.832; C -0.998 0.340 -2.956; C -0.442 -0.517 -3.920; C -1.172 -0.838 -5.068; C -2.453 -0.308 -5.269; C -2.995 0.561 -4.313; C -2.275 0.887 -3.162; H 0.555 -0.929 -3.756; H -0.736 -1.510 -5.811; H -3.021 -0.564 -6.166; H -3.991 0.987 -4.463; H -2.693 1.557 -2.408; O 1.840 0.513 0.072; O 0.135 -1.153 1.634; O -1.815 -0.897 -0.239; O -0.644 1.534 0.945; O 0.794 -1.831 -1.032; H -0.110 -2.103 1.536; H -1.518 1.620 1.415; H 0.201 -2.609 -1.200; H 1.648 -2.209 -0.690; H 2.711 0.359 0.525; H -2.150 -1.488 0.464; O 2.581 -2.040 2.487; H 1.738 -1.586 2.236; H 2.270 -2.888 2.883; O 3.076 -2.869 -0.053; H 3.074 -3.838 -0.085; H 2.959 -2.630 0.907; O -3.001 -2.498 1.846; H -2.762 -1.880 2.576; H -3.944 -2.694 1.943; O -0.660 -3.838 1.401; H -0.668 -4.013 0.435; H -1.577 -3.555 1.614; O -4.107 0.599 -0.055; H -3.285 0.075 -0.229; H -4.818 -0.058 -0.015; O -2.986 1.578 2.274; H -2.706 0.799 2.805; H -3.526 1.210 1.536; O 1.376 -4.435 3.174; H 0.998 -4.535 4.060; H 0.603 -4.283 2.579; O 5.327 -1.416 -0.678; H 4.590 -2.057 -0.536; H 6.134 -1.903 -0.456; O 4.159 0.056 1.369; H 4.697 -0.400 0.680; H 3.821 -0.672 1.927; O -2.880 -2.471 -2.172; H -2.780 -2.098 -3.061; H -2.512 -1.782 -1.559; O -1.820 -0.653 3.471; H -1.017 -0.768 2.898; H -1.527 -0.787 4.384; O -0.789 -3.984 -1.393; H -1.601 -3.563 -1.783; H -0.490 -4.654 -2.026"}], "run_times": ["a search by a learned potential (OrbMol-v2, with a cheap continuum), with single points by B3LYP-D4 in C-PCM water in PySCF, 3 runs (3 to 14 atoms): 18 to 106 s each on 8 vCPUs (AMD EPYC, Intel Xeon).", "relaxation of the likeliest forms by B3LYP-D4 in C-PCM water, in PySCF, 2 runs (14 to 27 atoms): 387 to 867 s each on 8 vCPUs (AMD EPYC).", "a search by a learned potential (OrbMol-v2, with a cheap continuum), with single points and forces by B3LYP-D4 in C-PCM water in PySCF, 2 runs (20 to 27 atoms): 181 to 1,540 s each on 8 vCPUs (AMD EPYC).", "relaxation of the likeliest forms by B3LYP-D4 in C-PCM water, in PySCF, 3 runs (3 to 13 atoms): 17 to 45 s each on 4 vCPUs (AMD EPYC, Intel Xeon).", "vibrations by B3LYP-D4 in C-PCM water, in PySCF, 3 runs (3 to 13 atoms): 5 to 254 s each on 4 vCPUs (AMD EPYC, Intel Xeon).", "def2-TZVPD single points in PySCF, in four functionals in SMD water, and in ωB97M-V also in C-PCM and a vacuum, 11 runs (3 to 24 atoms): 11 to 1,341 s each on 4 vCPUs (AMD EPYC, Intel Xeon).", "vibrations by B3LYP-D4 in C-PCM water, in PySCF, 4 runs (14 to 24 atoms): 143 to 807 s each on 16 vCPUs (AMD EPYC).", "a search for forms with more bound waters by a learned potential (OrbMol-v2, with a cheap continuum), with single points by B3LYP-D4 in C-PCM water in PySCF, 2 runs (17 to 27 atoms): 41 to 145 s each on 8 vCPUs (AMD EPYC).", "a search of outer waters by a learned potential (OrbMol-v2, with a cheap continuum), 8 runs (49 to 60 atoms): 500 to 1,859 s each on 32 vCPUs (AMD EPYC, Intel Xeon).", "relaxation with outer waters by B3LYP-D4 in C-PCM water, in PySCF, 13 runs (49 to 60 atoms): 409 to 1,121 s each on 16 vCPUs (AMD EPYC, Intel Xeon).", "a search of outer waters by a learned potential (OrbMol-v2, with a cheap continuum), with a closed-shell stand-in for the centre, 5 runs (50 to 60 atoms): 758 to 1,269 s each on 32 vCPUs (AMD EPYC, Intel Xeon).", "def2-TZVPD single points in PySCF, in three functionals in SMD water, 7 runs (49 to 50 atoms): 775 to 1,145 s each on 16 vCPUs (AMD EPYC).", "vibrations with outer waters by B3LYP-D4 in C-PCM water, in PySCF, 10 runs (49 to 60 atoms): 1,331 to 3,133 s each on 32 vCPUs (AMD EPYC, Intel Xeon).", "def2-TZVPD single points in PySCF, in three functionals in SMD water (60 atoms): 1,443 s on 32 vCPUs (AMD EPYC)."]}